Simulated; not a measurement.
{"formula": "CaLa4Si3O13", "space_group": "P6_3", "property": "second-order optical susceptibility", "method": {"name": "r²SCAN perturbation theory to third order, for the electrons at low frequency with the ions held", "program": "The DFT code, with our own scripts for the figures over directions", "known_error": "In our tests on 17 crystals with gaps over 1.5 eV in r²SCAN, a main entry was typically 15% from the one measured with infrared light and at worst 3 times it, in NaNO₂, and small entries were far rougher."}, "notes": ["The response has local fields but no excitons, and keeps r²SCAN's own gap, which is about 5.3 eV on its k-mesh, though a mesh can miss the band edges.", "d is half of χ⁽²⁾, in Voigt's notation with x along a and z along c. Symmetry, and Kleinman's at low frequency, gives the entries that aren't listed, and all change sign in the inverted crystal.", "A powder's d is Kurtz and Perry's root mean square over orientations, which ignores phase matching. The largest d is a size, without its sign.", "Miller's ratio is the powder's d over the cube of the mean linear susceptibility.", "The remaining notes are on the crystal's structure and ground state.", "The gap in r²SCAN is typically 20 to 30% too narrow, by our tests."], "values": {"powder_d_pm_per_V": 0.52, "largest_d_with_pump_and_harmonic_polarised_alike_pm_per_V": 0.92, "light_polarised_for_that_d": "along c", "d_pm_per_V": {"d33": -0.92, "d31": 0.49}, "refractive_indices_for_light_polarised": {"across c": 1.887, "along c": 1.867}, "miller_ratio_pm_per_V": 0.032}, "measured": ["Measured on CaLa4(SiO4)3O (P63/m): refractive index 1.857 (single crystal, in the basal plane, Nd-doped laser crystal).", "Measured on CaLa4(SiO4)3O (P63/m): refractive index 1.823 (single crystal, along c, Nd-doped laser crystal)."], "structure": {"cell": {"a": 9.653, "c": 7.143}, "sites": [["Ca", "2b", "1/3", "2/3", 0.0074], ["La", "2b", "1/3", "2/3", 0.5063], ["La", "6c", 0.0141, 0.769, 0.2539], ["Si", "6c", 0.0301, 0.6268, 0.7524], ["O", "2a", 0, 0, 0.212], ["O", "6c", 0.0713, 0.7541, 0.9237], ["O", "6c", 0.1023, 0.7379, 0.5648], ["O", "6c", 0.1285, 0.5314, 0.7724], ["O", "6c", 0.1619, 0.4906, 0.2421]], "relaxed_in": "r²SCAN", "starting_structure": "a calculated one from the Materials Project"}, "ground_state": {"method": "r²SCAN", "program": "dft", "energy_above_hull_meV_per_atom": 0, "magnetic_order": "none"}, "run_times": {"this_property": ["r²SCAN DFPT Raman tensors and χ⁽²⁾ with their ground state (42 atoms, 12 k-points, further k-points of its own for the field's response): 3.2 min on 16 vCPUs (Intel Xeon)."]}}